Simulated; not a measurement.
{"material": "amorphous Si₆₂B₃₈ oxynitride with 62% N", "nominal_atomic_percent": {"B": 15.96, "N": 35.97, "O": 22.04, "Si": 26.03}, "how_its_cells_were_made": "The learned potential PET-MAD-S 1.6 cooled 6 melts of about 100 atoms (starting temperature 3900 to 4400 K) at 110 to 120 K/ps, with its pressure corrected to DFT's, to 45% of their starting temperature, and then to 300 K in a few ps. VASP, in r²SCAN+rVV10 without spin, then relaxed each glass's atoms and volume at 0 K. Springs kept the hot anions from pairing. So fast a quench leaves more disorder than a real glass has, and the composition may really crystallise or unmix.", "caution": "Some of these results are doubtful; see the notes after them.", "cell": "Number 5 of 6. One cell's values scatter about the glass's.", "atoms_in_the_cell": {"B": 16, "N": 36, "O": 22, "Si": 26}, "structure": {"method": "A learned potential's quench, last relaxed in r²SCAN+rVV10 by our DFT code.", "cubic_cell_side_angstrom": 10.495, "positions_angstrom": {"B": [[6.42, 9.48, 2.85], [8.41, 5.22, 3.1], [9.8, 3.67, 9.67], [4.08, 8.44, 8.31], [10.11, 3.26, 3.5], [10.28, 4.73, 1.61], [5.07, 5.75, 5.16], [0.92, 2.08, 8.79], [7.03, 1.71, 6.95], [8.63, 0.58, 2.57], [5.25, 8.3, 4.74], [0.62, 7.03, 0.6], [10.17, 2.28, 1.47], [9.32, 4.23, 5.65], [9.31, 6.59, 5.12], [4.66, 1.61, 7.3]], "N": [[5.41, 5.96, 0.45], [4.87, 9.44, 8.14], [0.49, 5.96, 1.57], [7.91, 1.16, 5.95], [10.25, 7.41, 10.03], [4.66, 1.93, 8.76], [3.09, 1.66, 1.81], [0.47, 2.33, 2.72], [10.05, 5.47, 5.64], [3.26, 7.62, 9.05], [3.87, 4.76, 8.72], [3.88, 9.81, 0.18], [5.78, 1.01, 6.67], [6.44, 7.97, 2.32], [10.09, 9.3, 7.82], [3.56, 2.39, 6.77], [2.89, 3.0, 3.91], [9.08, 1.39, 1.34], [1.97, 7.56, 0.87], [4.39, 4.72, 5.47], [6.25, 9.38, 4.45], [9.49, 4.31, 2.72], [7.09, 5.24, 2.53], [2.7, 4.42, 1.32], [6.09, 3.61, 10.41], [1.81, 6.48, 7.18], [9.69, 3.07, 4.86], [5.76, 6.88, 4.75], [2.03, 2.83, 9.33], [3.82, 8.41, 4.84], [7.57, 10.24, 2.16], [0.0, 3.62, 0.56], [8.48, 6.36, 3.97], [6.51, 0.63, 10.15], [9.0, 4.72, 9.15], [7.24, 2.57, 8.14]], "O": [[1.56, 5.41, 9.65], [1.54, 8.38, 4.06], [9.2, 0.61, 3.77], [1.26, 9.58, 9.94], [0.1, 0.68, 5.82], [6.29, 8.55, 10.22], [3.37, 6.59, 2.79], [10.11, 2.55, 8.93], [1.92, 5.91, 4.58], [5.08, 3.68, 2.39], [7.43, 9.21, 6.86], [7.9, 6.66, 0.26], [6.53, 5.24, 8.3], [2.28, 0.34, 4.03], [8.45, 7.19, 8.13], [5.17, 10.32, 2.47], [9.0, 9.8, 10.19], [8.18, 4.21, 6.42], [9.33, 7.84, 5.68], [1.2, 0.96, 8.12], [2.03, 9.68, 6.44], [1.74, 3.96, 6.17]], "Si": [[3.2, 3.52, 5.52], [8.8, 8.4, 7.1], [2.6, 6.05, 8.51], [5.41, 4.99, 9.48], [2.6, 8.69, 10.28], [6.18, 2.18, 9.46], [2.71, 7.22, 4.14], [2.43, 9.48, 4.9], [6.75, 10.31, 5.82], [1.23, 5.51, 6.01], [8.9, 6.47, 9.52], [4.05, 0.31, 1.51], [7.76, 4.19, 7.98], [6.47, 7.32, 0.73], [7.97, 0.22, 0.55], [2.0, 1.7, 3.24], [5.41, 9.8, 9.7], [3.54, 3.31, 2.36], [3.45, 3.08, 8.38], [6.89, 6.77, 3.44], [9.33, 1.41, 5.16], [6.01, 4.57, 1.38], [2.28, 6.09, 1.7], [10.27, 9.05, 9.51], [0.69, 10.36, 7.06], [1.72, 4.03, 10.47]]}}, "density": {"method": "The volume that VASP's r²SCAN+rVV10 gave after the learned potential's quench.", "known_error": "It was 4% from the measured density (root mean square) in 45 oxide glasses and dense films.", "g_per_cm3": 2.53}, "thermal_conductivity": {"method": "Calculated by the harmonic theory of Allen and Feldman, in r²SCAN+rVV10 without spin, by our plane-wave PAW DFT code. That relaxed the cell's atoms again at its volume, to 0.003 eV/Å, and found its force constants by perturbation theory, at 500 eV and Γ. They were interpolated to 4×4×4 wavevectors, with the long-ranged forces of the Born charges. A mode's diffusivity sums its couplings to the others by the heat flux, and we gave that sum's delta function a Gaussian's standard deviation of 1.9 meV, which is four spacings of the lower half of the modes. The modes have Bose–Einstein statistics, and the structure is frozen at every temperature. Anharmonicity, the long free paths of sound waves, any electrons' heat and a film's interfaces are left out.", "known_error": "It usually reads low, and it failed its check on films. For about 55 bulk oxide glasses at room temperature, it gave a median 0.8 of the measured value, and 0.65 to 1.1 for eight in ten. About a quarter of those were measured as diffusivities, which we multiplied by our own heat capacities. For 19 oxide and nitride films the median was 0.8 too, but that range was 0.5 to 1.6, and it predicted the changes between one laboratory's films no better than assuming none. In–Zn and In–Ga–Zn oxides read 0.45 to 0.75, and no oxide of Hf or Zr could be checked. Other temperatures are nearly unchecked, and the cold values can be much lower still, as Si₃N₄'s was at 100 K.", "at_300_k_w_per_m_k": 1.11, "along_x_y_and_z_at_300_k_w_per_m_k": [1.04, 1.24, 1.05], "by_temperature_w_per_m_k": {"100 K": 0.435, "150 K": 0.674, "200 K": 0.859, "250 K": 1.0, "300 K": 1.11, "400 K": 1.26, "500 K": 1.36, "600 K": 1.42}}, "dielectric_response": {"method": "Perturbation theory in r²SCAN+rVV10 by our DFT code, on a shifted 2×2×2 mesh, with the ions' part from the harmonic modes at Γ. One soft mode can dominate that part in a cell.", "known_error": "These weren't themselves checked against measurements. In 356 oxide cells both constants were a median 2% above those of a method in VASP, whose static constant erred by about 25% against measured oxides. That one was 1.6 to 1.8 times too high for five of nine films with much La or Zr, and only 0.4 to 0.6 of the four highest measured constants, those of Nb₂O₅, SrTa₂O₆, LaLuO₃ and a bismuth borate.", "electronic_dielectric_constant": 3.22, "static_dielectric_constant": 5.87, "mean_born_charges_e": {"B": 2.04, "N": -2.14, "O": -1.86, "Si": 3.28}}, "notes_on_the_results": {"caution": ["In this cell, as last relaxed in r²SCAN+rVV10 by our DFT code, boron has only two neighbours within 2 Å at 2 of 16 sites. The learned potential's fast quench often leaves such atoms, which a real glass needn't have. In r²SCAN+rVV10, cells with them typically have a harmonic mode at 1,800 to 2,100 cm⁻¹, which cells without them lack."]}, "run_times": ["r²SCAN+rVV10 relaxation, perturbation theory with a field and Allen–Feldman sums in our DFT code (100 atoms): 362 s on 16 vCPUs (AMD EPYC)."]}